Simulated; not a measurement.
{"series": "Crystals in Pm-3m with 1 Y and 3 X in the primitive cell: Hall coefficients", "what_changes": "the element X, and at times its site or the structure's type", "about": "These values are gathered from the members' own records, and the series may have further members that aren't given here. A pair of members is compared in the methods that have both. The methods disagree on it if two put it in opposite orders, each by more than any stated margin, and it's otherwise too close to tell if one is within that margin. Signs are counted likewise. A percentage is null where the mean size is within the margin. Agreement between methods doesn't show that they're right.", "quantities": [{"quantity": "the mean weak-field Hall coefficient at 295 K, for equal mean free paths, in 1e-10 m³/C", "methods_and_checks": ["Plane-wave PAW DFT, on perfect crystals at zero pressure, some of which may really be disordered, or stable only at another pressure or temperature. The main method is r²SCAN. Every method takes the main one's 0 K lattice. The transport is semiclassical, and the scattering isn't calculated: all states are assumed to have equal paths. The mean is a third of the Hall tensor's trace, and is negative for electrons. Our Hall coefficients missed their lab check, which was fixed beforehand for equal paths. In 15 nonmagnetic compounds at room temperature, two of them silicides and none an aluminide, the main method's differed from the measured ones by a median 59%, with one sign wrong, and 5 of 14 elements' signs were wrong too. For equal times the compounds' differed by 57%, with no sign wrong. With the phonons' own scattering they differed by 39%, with no sign wrong, in the 14 that gave a value. Most of the measurements are of films or were read off figures, and three doubtful ones were left out. Other studies of three of our worst misses, which we looked for only afterwards, differ from those used by up to tenfold and lie nearer to ours, so these figures may overstate our errors up to twofold."], "members": [{"member": "YPd3 (Pm-3m)", "r²SCAN": 1.36, "PBEsol": 3.0, "LAK": 1.33, "HSE06": 1.27, "r²SCAN with spin–orbit coupling": 1.43}, {"member": "YIn3 (Pm-3m)", "r²SCAN": -0.925, "PBEsol": -0.296, "LAK": -1.61, "HSE06": -0.921, "r²SCAN with spin–orbit coupling": -0.807}, {"member": "YSn3 (Pm-3m)", "note": "The mean Hall coefficient's sign depends on the scattering: r²SCAN's for equal paths is the opposite of that for the phonons' own scattering in RPBE, and so may be wrong. In r²SCAN its bands' parts of the mean Hall coefficient for equal paths nearly cancel, so unequal scattering could change even its sign.", "r²SCAN": -0.47, "PBEsol": 0.208, "LAK": -0.598, "HSE06": -0.356, "r²SCAN with spin–orbit coupling": 0.803}, {"member": "YPt3 (Pm-3m)", "note": "In HSE06 the program warned of a possible lower state, with a gap or unpaired spins, though true metals can get that warning too. None was searched for.", "r²SCAN": 3.04, "PBEsol": 3.22, "LAK": 2.99, "HSE06": 2.71, "r²SCAN with spin–orbit coupling": 2.98}, {"member": "YTl3 (Pm-3m)", "note": "The mean Hall coefficient's sign depends on the scattering: r²SCAN's for equal paths is the opposite of that for equal times and the phonons' own scattering in r²SCAN, PBEsol and RPBE, and so may be wrong. In r²SCAN its bands' parts of the mean Hall coefficient for equal paths nearly cancel, so unequal scattering could change even its sign.", "r²SCAN": 0.486, "PBEsol": 0.476, "LAK": 0.629, "HSE06": 0.458, "r²SCAN with spin–orbit coupling": 1.07}, {"member": "YPb3 (Pm-3m)", "r²SCAN": 1.79, "PBEsol": 2.64, "LAK": 1.61, "HSE06": 2.09, "r²SCAN with spin–orbit coupling": 7.95}], "agreement": {"margin": 0.05, "all methods": {"on_each_member's_sign": {"agree": 5, "disagree": 1}, "on_each_pair's_order": {"agree": 13, "disagree": 2}}, "PBEsol against r²SCAN": {"on_each_member's_sign": {"agree": 5, "disagree": 1}, "on_each_pair's_order": {"agree": 14, "disagree": 1}, "mean_difference": 0.661, "mean_absolute_difference_as_percent_of_the_mean_size": 49.4, "mean_absolute_difference_in_changes_between_members_as_percent_of_their_mean_size": 37.5}, "LAK against r²SCAN": {"on_each_member's_sign": {"agree": 6, "disagree": 0}, "on_each_pair's_order": {"agree": 15, "disagree": 0}, "mean_difference": -0.155, "mean_absolute_difference_as_percent_of_the_mean_size": 15.1, "mean_absolute_difference_in_changes_between_members_as_percent_of_their_mean_size": 17.0}, "HSE06 against r²SCAN": {"on_each_member's_sign": {"agree": 6, "disagree": 0}, "on_each_pair's_order": {"agree": 15, "disagree": 0}, "mean_difference": -0.005, "mean_absolute_difference_as_percent_of_the_mean_size": 10.7, "mean_absolute_difference_in_changes_between_members_as_percent_of_their_mean_size": 13.8}, "r²SCAN with spin–orbit coupling against r²SCAN": {"on_each_member's_sign": {"agree": 5, "disagree": 1}, "on_each_pair's_order": {"agree": 14, "disagree": 1}, "mean_difference": 1.36, "mean_absolute_difference_as_percent_of_the_mean_size": 102.4, "mean_absolute_difference_in_changes_between_members_as_percent_of_their_mean_size": 128.0}}}, {"quantity": "the mean weak-field Hall coefficient at 295 K, for equal relaxation times, in 1e-10 m³/C", "methods_and_checks": ["Plane-wave PAW DFT, on perfect crystals at zero pressure, some of which may really be disordered, or stable only at another pressure or temperature. The main method is r²SCAN. Every method takes the main one's 0 K lattice. The transport is semiclassical, and the scattering isn't calculated: all states are assumed to have equal times. The mean is a third of the Hall tensor's trace, and is negative for electrons. Our Hall coefficients missed their lab check, which was fixed beforehand for equal paths. In 15 nonmagnetic compounds at room temperature, two of them silicides and none an aluminide, the main method's differed from the measured ones by a median 59%, with one sign wrong, and 5 of 14 elements' signs were wrong too. For equal times the compounds' differed by 57%, with no sign wrong. With the phonons' own scattering they differed by 39%, with no sign wrong, in the 14 that gave a value. Most of the measurements are of films or were read off figures, and three doubtful ones were left out. Other studies of three of our worst misses, which we looked for only afterwards, differ from those used by up to tenfold and lie nearer to ours, so these figures may overstate our errors up to twofold."], "members": [{"member": "YPd3 (Pm-3m)", "r²SCAN": 0.831, "PBEsol": 0.998, "LAK": 1.04, "HSE06": 0.795, "r²SCAN with spin–orbit coupling": 0.88}, {"member": "YIn3 (Pm-3m)", "r²SCAN": -3.52, "PBEsol": -3.31, "LAK": -3.81, "HSE06": -3.5, "r²SCAN with spin–orbit coupling": -3.6}, {"member": "YSn3 (Pm-3m)", "note": "The mean Hall coefficient's sign depends on the scattering: r²SCAN's for equal paths is the opposite of that for the phonons' own scattering in RPBE, and so may be wrong. In r²SCAN its bands' parts of the mean Hall coefficient for equal paths nearly cancel, so unequal scattering could change even its sign.", "r²SCAN": -0.295, "PBEsol": 0.121, "LAK": -0.416, "HSE06": -0.207, "r²SCAN with spin–orbit coupling": 0.53}, {"member": "YPt3 (Pm-3m)", "note": "In HSE06 the program warned of a possible lower state, with a gap or unpaired spins, though true metals can get that warning too. None was searched for.", "r²SCAN": 2.19, "PBEsol": 2.42, "LAK": 2.1, "HSE06": 2.03, "r²SCAN with spin–orbit coupling": 2.2}, {"member": "YTl3 (Pm-3m)", "note": "The mean Hall coefficient's sign depends on the scattering: r²SCAN's for equal paths is the opposite of that for equal times and the phonons' own scattering in r²SCAN, PBEsol and RPBE, and so may be wrong. In r²SCAN its bands' parts of the mean Hall coefficient for equal paths nearly cancel, so unequal scattering could change even its sign.", "r²SCAN": -2.75, "PBEsol": -2.88, "LAK": -2.72, "HSE06": -2.65, "r²SCAN with spin–orbit coupling": -3.75}, {"member": "YPb3 (Pm-3m)", "r²SCAN": 0.497, "PBEsol": 0.868, "LAK": 0.436, "HSE06": 0.666, "r²SCAN with spin–orbit coupling": 4.55}], "agreement": {"margin": 0.05, "all methods": {"on_each_member's_sign": {"agree": 5, "disagree": 1}, "on_each_pair's_order": {"agree": 12, "disagree": 3}}, "PBEsol against r²SCAN": {"on_each_member's_sign": {"agree": 5, "disagree": 1}, "on_each_pair's_order": {"agree": 15, "disagree": 0}, "mean_difference": 0.211, "mean_absolute_difference_as_percent_of_the_mean_size": 15.1, "mean_absolute_difference_in_changes_between_members_as_percent_of_their_mean_size": 8.4}, "LAK against r²SCAN": {"on_each_member's_sign": {"agree": 6, "disagree": 0}, "on_each_pair's_order": {"agree": 15, "disagree": 0}, "mean_difference": -0.0538, "mean_absolute_difference_as_percent_of_the_mean_size": 7.9, "mean_absolute_difference_in_changes_between_members_as_percent_of_their_mean_size": 7.4}, "HSE06 against r²SCAN": {"on_each_member's_sign": {"agree": 6, "disagree": 0}, "on_each_pair's_order": {"agree": 15, "disagree": 0}, "mean_difference": 0.0302, "mean_absolute_difference_as_percent_of_the_mean_size": 5.7, "mean_absolute_difference_in_changes_between_members_as_percent_of_their_mean_size": 5.3}, "r²SCAN with spin–orbit coupling against r²SCAN": {"on_each_member's_sign": {"agree": 5, "disagree": 1}, "on_each_pair's_order": {"agree": 12, "disagree": 3}, "mean_difference": 0.643, "mean_absolute_difference_as_percent_of_the_mean_size": 59.7, "mean_absolute_difference_in_changes_between_members_as_percent_of_their_mean_size": 69.9}}}, {"quantity": "the mean weak-field Hall coefficient at 295 K, for the phonons' own scattering, in 1e-10 m³/C", "methods_and_checks": ["Plane-wave PAW DFT, on perfect crystals at zero pressure, some of which may really be disordered, or stable only at another pressure or temperature. The main method is r²SCAN. The linearised Boltzmann equation was solved at 295 K, at each functional's own 0 K lattice and without spin–orbit coupling, with harmonic phonons and their couplings from density-functional perturbation theory. It leaves out thermal expansion, anharmonicity, defects and all other scattering. The mean is a third of the Hall tensor's trace, and is negative for electrons. Our Hall coefficients missed their lab check, which was fixed beforehand for equal paths. In 15 nonmagnetic compounds at room temperature, two of them silicides and none an aluminide, the main method's differed from the measured ones by a median 59%, with one sign wrong, and 5 of 14 elements' signs were wrong too. For equal times the compounds' differed by 57%, with no sign wrong. With the phonons' own scattering they differed by 39%, with no sign wrong, in the 14 that gave a value. Most of the measurements are of films or were read off figures, and three doubtful ones were left out. Other studies of three of our worst misses, which we looked for only afterwards, differ from those used by up to tenfold and lie nearer to ours, so these figures may overstate our errors up to twofold."], "members": [{"member": "YPd3 (Pm-3m)", "r²SCAN": 1.71, "PBEsol": 0.769, "RPBE": 1.77}, {"member": "YIn3 (Pm-3m)", "r²SCAN": -3.39, "PBEsol": -3.16, "RPBE": -3.1}, {"member": "YSn3 (Pm-3m)", "note": "In PBEsol and RPBE the program puts the Hall tensor's numerical error at over 5%. With the phonons' scattering, the methods disagree on the mean Hall coefficient's sign. In r²SCAN, PBEsol and RPBE the program warned that its phonons hadn't converged with their meshes.", "r²SCAN": -0.257, "PBEsol": 0.012, "RPBE": 0.065}, {"member": "YPt3 (Pm-3m)", "note": "In HSE06 the program warned of a possible lower state, with a gap or unpaired spins, though true metals can get that warning too. None was searched for.", "r²SCAN": 2.59, "PBEsol": 2.81, "RPBE": 2.65}, {"member": "YTl3 (Pm-3m)", "r²SCAN": -2.57, "PBEsol": -2.51, "RPBE": -2.66}, {"member": "YPb3 (Pm-3m)", "note": "In r²SCAN the program puts the Hall tensor's numerical error at over 5%. In RPBE the resistivity hadn't converged with the scattering's mesh.", "r²SCAN": 0.263, "PBEsol": 0.605, "RPBE": 0.707}], "agreement": {"margin": 0.05, "all methods": {"on_each_member's_sign": {"agree": 5, "disagree": 1}, "on_each_pair's_order": {"agree": 15, "disagree": 0}}, "PBEsol against r²SCAN": {"on_each_member's_sign": {"agree": 5, "disagree": 0, "too_close_to_tell": 1}, "on_each_pair's_order": {"agree": 15, "disagree": 0}, "mean_difference": 0.03, "mean_absolute_difference_as_percent_of_the_mean_size": 19.1, "mean_absolute_difference_in_changes_between_members_as_percent_of_their_mean_size": 16.3}, "RPBE against r²SCAN": {"on_each_member's_sign": {"agree": 5, "disagree": 1}, "on_each_pair's_order": {"agree": 15, "disagree": 0}, "mean_difference": 0.181, "mean_absolute_difference_as_percent_of_the_mean_size": 11.7, "mean_absolute_difference_in_changes_between_members_as_percent_of_their_mean_size": 8.5}}}, {"quantity": "the transverse magnetoresistance at 295 K, in 10 T and for a path of 10 nm, in %", "methods_and_checks": ["Plane-wave PAW DFT, on perfect crystals at zero pressure, some of which may really be disordered, or stable only at another pressure or temperature. The main method is r²SCAN. Every method takes the main one's 0 K lattice. The transport is semiclassical, and the scattering isn't calculated: all states are assumed to have equal paths. It's a mean over three axes at right angles, and has no lab check."], "members": [{"member": "YPd3 (Pm-3m)", "r²SCAN": 0.24, "PBEsol": 0.81, "LAK": 0.2, "HSE06": 0.2, "r²SCAN with spin–orbit coupling": 0.24}, {"member": "YIn3 (Pm-3m)", "r²SCAN": 1.6, "PBEsol": 1.9, "LAK": 1.5, "HSE06": 1.6, "r²SCAN with spin–orbit coupling": 1.6}, {"member": "YSn3 (Pm-3m)", "r²SCAN": 2.5, "PBEsol": 2.6, "LAK": 2.4, "HSE06": 2.5, "r²SCAN with spin–orbit coupling": 2.1}, {"member": "YPt3 (Pm-3m)", "note": "In HSE06 the program warned of a possible lower state, with a gap or unpaired spins, though true metals can get that warning too. None was searched for.", "r²SCAN": 0.88, "PBEsol": 0.88, "LAK": 0.92, "HSE06": 0.99, "r²SCAN with spin–orbit coupling": 0.74}, {"member": "YTl3 (Pm-3m)", "r²SCAN": 3.5, "PBEsol": 3.4, "LAK": 3.5, "HSE06": 3.4, "r²SCAN with spin–orbit coupling": 2.3}, {"member": "YPb3 (Pm-3m)", "r²SCAN": 3.0, "PBEsol": 3.1, "LAK": 2.9, "HSE06": 2.9, "r²SCAN with spin–orbit coupling": 1.5}], "agreement": {"margin": 0.01, "all methods": {"on_each_member's_sign": {"agree": 6, "disagree": 0}, "on_each_pair's_order": {"agree": 13, "disagree": 2}}, "PBEsol against r²SCAN": {"on_each_member's_sign": {"agree": 6, "disagree": 0}, "on_each_pair's_order": {"agree": 15, "disagree": 0}, "mean_difference": 0.162, "mean_absolute_difference_as_percent_of_the_mean_size": 10.0, "mean_absolute_difference_in_changes_between_members_as_percent_of_their_mean_size": 18.0}, "LAK against r²SCAN": {"on_each_member's_sign": {"agree": 6, "disagree": 0}, "on_each_pair's_order": {"agree": 15, "disagree": 0}, "mean_difference": -0.05, "mean_absolute_difference_as_percent_of_the_mean_size": 3.2, "mean_absolute_difference_in_changes_between_members_as_percent_of_their_mean_size": 4.5}, "HSE06 against r²SCAN": {"on_each_member's_sign": {"agree": 6, "disagree": 0}, "on_each_pair's_order": {"agree": 15, "disagree": 0}, "mean_difference": -0.0217, "mean_absolute_difference_as_percent_of_the_mean_size": 3.0, "mean_absolute_difference_in_changes_between_members_as_percent_of_their_mean_size": 5.9}, "r²SCAN with spin–orbit coupling against r²SCAN": {"on_each_member's_sign": {"agree": 6, "disagree": 0}, "on_each_pair's_order": {"agree": 13, "disagree": 2}, "mean_difference": -0.54, "mean_absolute_difference_as_percent_of_the_mean_size": 27.6, "mean_absolute_difference_in_changes_between_members_as_percent_of_their_mean_size": 48.2}}}]}